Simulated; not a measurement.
{"step": "H2* + Cl* → HCl* + H*", "face": "TiN(100)", "about": "Part of a network of reactions for the thermal atomic layer deposition of TiN on itself. The slab was cut from the crystal at rev-vdW-DF2's lattice (a = 4.230 Å), and is 6.4 Å thick, with its lowest 50% of atoms held and N and Ti outermost. In rev-vdW-DF2 it had the lowest surface energy of 6 endings with the film's own formula, of 6 low-index faces that aren't polar, each in its smallest cell. In rev-vdW-DF2's tests of this slab with Cl, CO and an adatom, a finer k-mesh than the energies' moved an energy of adsorption by up to 0.03 eV (1.4%), a wider cell (where the site was the same) by 0.010 eV (0.5%), and more held layers by 0.12 eV (6.2%), where the percentages are of those energies' mean size. Its low work function can bring the program's warning of density in the vacuum, but 7.5 Å more vacuum moved the energies of NH₃, NH₂ and Br by under 0.001 eV (0.1% of their binding). Vibrations are taken on a rigid slab, so by the reduced mass the stretch of a bond to one of its N, other than H's, can be a quarter or more too low.", "method": "Plane-wave PAW DFT in our DFT code. rev-vdW-DF2 made the structures and vibrations, from starts that learned potentials proposed, and r²SCAN+rVV10, optB88-vdW and RPBE are single points on those structures. optB88-vdW is close kin to rev-vdW-DF2, so their agreement shows little, and RPBE has no dispersion, so it binds large fragments too weakly. A star marks what is adsorbed. Each fragment is alone in its cell on a clean face, where a film that grows is crowded and rough. Energies are electronic, with no zero-point energy unless they say so. The slab is Ti48N48, with its lowest 48 atoms held, in a cell of 1.07 nm² by 22.5 Å, with a dipole correction. Its k-mesh is 2×2 shifted for structures and 3×3 for energies, which are extrapolated from a Gaussian smearing of 0.2 eV. Each energy had a search for lower electronic states. rev-vdW-DF2's also tested for a magnet, and the other methods have spin only where it found one. Wavenumbers are with the slab held still, so by the reduced mass the stretch of a bond to one of its atoms is too low, by up to about half where that atom is much the lighter. Reactants and products are each at their lowest found, and apart, from runs that aren't among those timed here. For a metal complex that any cycle doses, a whole silane, H2, O2, O3 and N2O, that is only among the forms in which it lands from the gas. Atoms count as bonded within 1.22 times the sum of their covalent radii plus 0.1 Å, and hollows of different stacking aren't told apart.", "search": "The learned potential PET-MAD began 18 scans and 40 guesses with the bonds half made, and refined the lowest, which it also tried at 24 other places. Another learned potential climbed from 32 copies of the lowest tops. DFT tried 3 of the lowest paths, and a lower one may exist. Moves between sites and conformers are taken to be faster than the step. One calculator jumped between all these structures, which is the likely cause of any warning on its trajectory's energy.", "known_errors": ["Against 15 barriers of small molecules on Ru, Rh, Ir and NiAl, derived from measurements (three are those of functionals that match molecular beams, one of them RPBE), the mean absolute error was 0.41 eV (46% of the mean size) in rev-vdW-DF2, 0.50 (55%) in r²SCAN+rVV10, 0.35 (39%) in optB88-vdW and 0.16 (18%) in RPBE. On average rev-vdW-DF2 put the 7 from the gas 0.56 eV (77%) too low, the 5 splittings on the surface 0.29 eV (31%) too low and the 3 recombinations 0.28 eV (22%) too high. In rev-vdW-DF2, 29 differences between them of over 0.2 eV (0.87 on average) were 58% off, and 86% had the right sign. So rev-vdW-DF2 missed our pass mark (0.2 eV and 25%, with differences under 50% off and 85% right in sign). RPBE met it. Trends between faces are barely tested. No measured case had a halogen, a precursor or a large ligand, or was on Mo or a silicide.", "A random 162 steps were searched again on PET-MAD alone, about three times as hard and from another seed. In rev-vdW-DF2 its top was over 0.1 eV lower (about 14% of a typical barrier) in 24, and that much higher in 11. Only 10 of the lower ones were converged saddles that lead to the products, and those were at most 0.5 eV lower.", "As a test of the program alone, VASP made r²SCAN+rVV10 single points on the same structures for 1099 steps of smaller fragments without spin. Its barriers differed from our DFT code's by a mean 0.004 eV (0.6% of their mean size), and by at most 0.03."], "outcome": "The top is a saddle that was converged on DFT's forces, with a negative curvature along its mode. DFT relaxations from its two sides gave the structures before and after it. Those could stop at 0.05 eV/Å, so either may be a shelf and no true minimum.", "top_above_the_reactants_eV": {"rev-vdW-DF2": 1.78, "r²SCAN+rVV10": 1.87, "optB88-vdW": 1.81, "RPBE": 1.78, "range": "0.09 eV, 5% of their mean size (0.09 eV without RPBE)"}, "rates": {"about": "By transition-state theory, at kT/h over the highest in free energy of the top and the two sides, with no tunnelling, diffusion or count of equivalent paths. Where two fragments meet, a constant is per site, and is to be multiplied by both coverages. The adsorbate's atoms vibrate harmonically on a rigid slab, with imaginary modes and those under 50 cm⁻¹ raised to that, which understates the entropy of what is loosely bound.", "°C": [200, 300, 400], "forward": {"rev-vdW-DF2_zero_point_change_to_the_top_eV": -0.03, "rev-vdW-DF2_prefactor_over_the_top_at_300_°C_per_s": "4.8e+12", "log10_rate_constant_per_s": {"rev-vdW-DF2": [-5.9, -2.7, -0.4], "r²SCAN+rVV10": [-6.8, -3.5, -1.1], "optB88-vdW": [-6.3, -3.0, -0.7], "RPBE": [-5.9, -2.7, -0.4], "range": [0.9, 0.8, 0.7], "range_without_RPBE": [0.9, 0.8, 0.7]}}}, "in_rev-vdW-DF2": {"apart": {"H2*": "no bond to the slab", "Cl*": "Cl to 1 Ti", "H*": "H to 1 Ti"}, "along_the_path": {"before": {"eV_against_the_top_on_the_structures_mesh": -1.87, "parting_H1–H2_Å": 0.77, "forming_H1–Cl3_Å": 2.6, "bonded": "Cl to 1 Ti"}, "top": {"eV_against_the_top_on_the_structures_mesh": 0.0, "parting_H1–H2_Å": 3.76, "forming_H1–Cl3_Å": 1.3, "bonded": "H to 1 Ti; Cl to 1 Ti"}, "after": {"eV_against_the_top_on_the_structures_mesh": -0.1, "parting_H1–H2_Å": 4.15, "forming_H1–Cl3_Å": 1.3, "bonded": "H to 1 Ti; Cl to 1 Ti"}}, "at_the_top": {"bonds_to_the_slab_Å": {"H2–Ti(s)": [1.77], "Cl3–Ti(s)": [2.82]}, "own_bonds_Å": {"H1–Cl3": 1.3}, "bader_charge_e": -0.51, "bader_charges_e": {"H1": 0.28, "H2": -0.5, "Cl3": -0.28}, "work_function_eV": {"clean": 3.17, "with_it": 3.47}, "d_band_centre_of_the_bonded_atoms_when_clean_eV": 0.79, "largest_move_of_a_slab_atom_Å": 0.21, "wavenumbers_cm-1": "211i 53 63 98 296 464 505 1467 2769", "structure_Å": "H1 0.00 0.00 2.87; H2 -2.17 2.89 1.83; Cl3 0.55 1.16 2.71; Ti(s) -2.13 2.87 0.06; Ti(s) 0.37 1.21 -0.10"}}, "notes": ["HCl* has no energy, as it relaxed to Cl* + H*."], "doubts": ["Some of these results are doubtful; see the notes after them."], "notes_on_the_results": {"doubts": ["No minimum was found for HCl on this face, so the barrier leaves out the products. With HCl as a gas they lie 2.05 eV above the reactants in rev-vdW-DF2, and 0.27 eV above this top, so freeing it takes at least that much more."]}, "run_times": ["a search for a fragment's poses with the learned potential PET-MAD (98 atoms): 130 s on 16 vCPUs (AMD EPYC).", "a search for a step's saddles with the learned potential PET-MAD (99 atoms): 1,872 s on 16 vCPUs (Intel Xeon).", "rev-vdW-DF2 search for a saddle and its ends in our DFT code, with the learned potential PET-MAD choosing the steps, 2 runs (99 atoms): 129 to 2,309 s each on 16 vCPUs (AMD EPYC, Intel Xeon).", "rev-vdW-DF2 relaxation of a slab in our DFT code (96 atoms): 72 s on 16 vCPUs (Intel Xeon).", "rev-vdW-DF2 single point on a slab in our DFT code, with a search for lower electronic states, 3 runs (96 to 99 atoms): 50 to 904 s each on 16 vCPUs (AMD EPYC, Intel Xeon).", "r²SCAN+rVV10 single point on a slab in our DFT code, with a search for lower electronic states, 2 runs (96 to 99 atoms): 131 to 231 s each on 16 vCPUs (AMD EPYC, Intel Xeon).", "optB88-vdW single point on a slab in our DFT code, with a search for lower electronic states, 2 runs (96 to 99 atoms): 80 to 105 s each on 16 vCPUs (AMD EPYC, Intel Xeon).", "RPBE single point on a slab in our DFT code, with a search for lower electronic states, 2 runs (96 to 99 atoms): 47 to 56 s each on 16 vCPUs (AMD EPYC, Intel Xeon).", "searches for saddles and their ends with a learned potential, and not DFT (99 atoms): 36 s on one shared H100.", "rev-vdW-DF2 force constants of an adsorbate by finite differences in our DFT code (99 atoms): 593 s on 16 vCPUs (Intel Xeon)."]}